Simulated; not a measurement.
{"material": "amorphous Al₉₂Sc₈ oxide", "nominal_atomic_percent": {"Al": 36.8, "O": 60.0, "Sc": 3.2}, "how_its_cells_were_made": "The learned potential PET-MAD-S 1.6 cooled 6 melts of about 100 atoms (starting temperature 3100 to 3300 K) at 69 to 73 K/ps, with its pressure corrected to DFT's, to 45% of their starting temperature, and then to 300 K in a few ps. VASP, in r²SCAN+rVV10 without spin, then relaxed each glass's atoms and volume at 0 K. Springs kept the hot anions from pairing. So fast a quench leaves more disorder than a real glass has, and the composition may really crystallise or unmix.", "cell": "Number 4 of 6. One cell's values scatter about the glass's.", "atoms_in_the_cell": {"Al": 36, "O": 60, "Sc": 4}, "structure": {"method": "A learned potential's quench, last relaxed in r²SCAN+rVV10 by our DFT code.", "cubic_cell_side_angstrom": 10.316, "positions_angstrom": {"Al": [[1.98, 7.44, 1.24], [4.68, 3.92, 4.88], [4.31, 1.4, 1.32], [3.12, 8.21, 8.91], [1.91, 10.3, 0.31], [7.26, 5.13, 0.31], [8.0, 2.68, 8.38], [7.93, 10.14, 7.59], [1.02, 1.82, 7.99], [3.4, 3.51, 9.51], [0.73, 4.75, 0.19], [9.23, 6.56, 5.18], [0.12, 9.16, 8.99], [2.19, 2.88, 2.14], [7.91, 3.67, 5.21], [7.14, 7.82, 9.35], [4.28, 6.15, 0.12], [4.4, 9.71, 6.36], [0.37, 9.9, 6.06], [5.54, 9.83, 3.76], [9.91, 4.38, 7.41], [5.91, 1.69, 6.39], [4.53, 6.78, 3.17], [0.98, 6.56, 7.75], [8.28, 0.75, 4.52], [5.69, 1.26, 9.15], [7.91, 10.03, 1.7], [5.27, 8.92, 0.82], [3.39, 1.14, 4.28], [8.4, 2.77, 1.06], [5.57, 4.07, 2.24], [2.41, 8.37, 4.48], [10.31, 8.65, 3.62], [6.72, 7.9, 6.22], [2.57, 4.05, 6.62], [3.98, 6.57, 6.42]], "O": [[9.92, 6.12, 6.73], [5.12, 5.12, 3.63], [4.31, 0.43, 2.84], [6.23, 3.15, 5.23], [4.16, 2.98, 2.33], [7.15, 0.13, 3.31], [1.9, 1.54, 3.44], [2.39, 5.9, 6.96], [8.92, 2.4, 4.53], [9.02, 8.11, 9.39], [2.45, 2.97, 8.11], [3.03, 9.86, 5.17], [5.58, 0.35, 0.5], [2.67, 6.81, 9.86], [3.5, 6.59, 1.78], [8.55, 5.07, 4.48], [0.89, 8.37, 5.34], [3.6, 7.07, 4.68], [8.66, 1.11, 1.1], [9.8, 10.2, 4.54], [5.6, 8.87, 5.3], [5.2, 7.64, 9.87], [4.37, 4.93, 9.08], [0.88, 8.81, 0.42], [9.62, 9.78, 7.47], [7.17, 8.72, 0.67], [0.65, 6.22, 1.21], [6.95, 8.71, 7.81], [9.81, 2.7, 8.27], [4.99, 0.89, 5.13], [8.15, 3.99, 7.0], [5.26, 8.35, 2.62], [4.57, 2.34, 10.04], [7.51, 0.98, 8.83], [7.66, 3.54, 9.89], [0.42, 5.2, 8.84], [1.73, 8.44, 2.85], [2.27, 3.94, 0.52], [3.38, 9.35, 10.3], [0.83, 3.83, 6.23], [5.01, 0.52, 7.62], [4.3, 4.69, 6.4], [1.08, 3.91, 3.16], [8.19, 7.9, 5.4], [7.14, 6.04, 9.1], [1.05, 0.47, 9.15], [3.23, 2.9, 5.15], [5.81, 6.48, 6.61], [8.32, 5.96, 1.39], [7.49, 0.77, 6.14], [1.11, 1.14, 6.37], [10.03, 6.88, 3.64], [5.61, 5.26, 0.98], [9.87, 3.75, 1.04], [3.88, 8.23, 7.29], [7.18, 3.45, 2.15], [1.38, 8.22, 8.17], [6.13, 2.74, 7.86], [2.5, 1.41, 1.04], [9.22, 9.01, 2.3]], "Sc": [[0.71, 2.52, 4.67], [9.74, 5.09, 2.73], [6.0, 4.86, 7.82], [9.35, 7.59, 0.97]]}}, "density": {"method": "The volume that VASP's r²SCAN+rVV10 gave after the learned potential's quench.", "known_error": "It was 4% from the measured density (root mean square) in 45 oxide glasses and dense films.", "g_per_cm3": 3.19}, "thermal_conductivity": {"method": "Calculated by the harmonic theory of Allen and Feldman, in r²SCAN+rVV10 without spin, by our plane-wave PAW DFT code. That relaxed the cell's atoms again at its volume, to 0.003 eV/Å, and found its force constants by perturbation theory, at 500 eV and Γ. They were interpolated to 4×4×4 wavevectors, with the long-ranged forces of the Born charges. A mode's diffusivity sums its couplings to the others by the heat flux, and we gave that sum's delta function a Gaussian's standard deviation of 1.5 meV, which is four spacings of the lower half of the modes. The modes have Bose–Einstein statistics, and the structure is frozen at every temperature. Anharmonicity, the long free paths of sound waves, any electrons' heat and a film's interfaces are left out.", "known_error": "It usually reads low, and it failed its check on films. For about 55 bulk oxide glasses at room temperature, it gave a median 0.8 of the measured value, and 0.65 to 1.1 for eight in ten. About a quarter of those were measured as diffusivities, which we multiplied by our own heat capacities. For 19 oxide and nitride films the median was 0.8 too, but that range was 0.5 to 1.6, and it predicted the changes between one laboratory's films no better than assuming none. In–Zn and In–Ga–Zn oxides read 0.45 to 0.75, and no oxide of Hf or Zr could be checked. Other temperatures are nearly unchecked, and the cold values can be much lower still, as Si₃N₄'s was at 100 K.", "at_300_k_w_per_m_k": 1.47, "along_x_y_and_z_at_300_k_w_per_m_k": [1.37, 1.54, 1.49], "by_temperature_w_per_m_k": {"100 K": 0.556, "150 K": 0.887, "200 K": 1.14, "250 K": 1.33, "300 K": 1.47, "400 K": 1.65, "500 K": 1.75, "600 K": 1.81}}, "dielectric_response": {"method": "Perturbation theory in r²SCAN+rVV10 by our DFT code, on a shifted 2×2×2 mesh, with the ions' part from the harmonic modes at Γ. One soft mode can dominate that part in a cell.", "known_error": "These weren't themselves checked against measurements. In 356 oxide cells both constants were a median 2% above those of a method in VASP, whose static constant erred by about 25% against measured oxides. That one was 1.6 to 1.8 times too high for five of nine films with much La or Zr, and only 0.4 to 0.6 of the four highest measured constants, those of Nb₂O₅, SrTa₂O₆, LaLuO₃ and a bismuth borate.", "electronic_dielectric_constant": 2.93, "static_dielectric_constant": 8.44, "mean_born_charges_e": {"Al": 2.77, "O": -1.89, "Sc": 3.44}}, "run_times": ["r²SCAN+rVV10 relaxation, perturbation theory with a field and Allen–Feldman sums in our DFT code (100 atoms): 323 s on 16 vCPUs (AMD EPYC)."]}